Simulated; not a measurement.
{"formula": "LiCuPdO4", "space_group": "Imma", "property": "band gap", "method": {"name": "HSE06, without phonons or spin–orbit coupling", "program": "dft", "known_error": "In our tests on nine magnetic oxides of copper, HSE06's gap was always wider than the measured one, by 1.4 eV on average."}, "notes": ["Whether the gap is direct is judged in the zone of the magnetic cell, which is twice as large as the crystal's primitive cell and folds its bands.", "The remaining notes are on the crystal's structure and ground state.", "r²SCAN can choose the wrong magnetic order, or give one to a crystal that really has none."], "structure": {"cell": {"a": 5.823, "b": 5.977, "c": 8.385}, "sites": [["Li", "4e", 0, 0.25, 0.6337], ["Cu", "4c", 0.25, 0.25, 0.25], ["Pd", "4a", 0, 0, 0], ["O", "8h", 0, 0.0255, 0.2377], ["O", "8i", 0.228, 0.25, 0.0126]], "relaxed_in": "r²SCAN", "starting_structure": "a calculated one from the Alexandria database"}, "values": {"band_gap_eV": 2.33, "gap_type": "indirect", "least_direct_gap_eV": 2.52}, "ground_state": {"method": "r²SCAN", "program": "dft", "energy_above_hull_meV_per_atom": 0, "band_gap_eV": 0.81, "magnetic_order": "antiferromagnetic"}, "run_times": {"this_property": ["HSE06 single point with band energies (28 atoms, 24 k-points, bands at 6 k-points, spin-polarised): 1.9 min on 16 vCPUs (Intel Xeon)."]}}